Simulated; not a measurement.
{"formula": "Fe2CoNi8", "space_group": "C2/m", "property": "magnetic moments under pressure", "method": {"name": "r²SCAN, from cells of slightly less and more volume with the shape and atoms relaxed, at 0 K", "program": "dft", "known_error": "In our tests of r²SCAN on three strongly magnetic metals, the net moment's fall with pressure was within 12% of the measured one in two of them, but three times too small in YFe₂, and in 29 crystals whose d ln m/d ln V was 1 or more, another meta-GGA found no magnetic order in half, and typically differed by a factor of two in the rest."}, "notes": ["The remaining notes are on the crystal's structure and ground state.", "r²SCAN puts the magnetic metals Cr, Fe and Co too low in energy beside many of their compounds, so one that has been made can seem unstable, most of all where that element is among its competing phases.", "r²SCAN can give a metal moments that are too large, or that the real one lacks, and can choose the wrong order."], "structure": {"cell": {"a": 12.636, "b": 3.495, "c": 5.56, "beta": 105.43}, "sites": [["Fe", "4i", 0.3644, 0, 0.819], ["Co", "2a", 0, 0, 0], ["Ni", "4i", 0.0898, 0, 0.4533], ["Ni", "4i", 0.1816, 0, 0.9059], ["Ni", "4i", 0.2723, 0, 0.3637], ["Ni", "4i", 0.4541, 0, 0.2727]], "relaxed_in": "r²SCAN", "starting_structure": "a calculated one from the Alexandria database"}, "values": {"log_moment_slope_with_log_volume": 0.56, "hydrostatic_bulk_modulus_GPa": 211}, "ground_state": {"method": "r²SCAN", "program": "dft", "energy_above_hull_meV_per_atom": 33, "magnetic_order": "ferromagnetic"}, "notes_on_the_results": {"notes": ["With 2% less and more volume (steps of 0.02 in ln V), and the shape and atoms relaxed, in the same magnetic order, the pressure changes by +4.41 and −4.02 GPa, which is a bulk modulus of 211 GPa. Each 1% of volume changes a by 0.33%, b by 0.34% and c by 0.33%, and the angles too.", "The integral of the spin density's size, which is 1.41 μB per atom, changes by −1.14% when squeezed and by +1.11% when stretched, so d ln m/d ln V is 0.56. The net moment changes by −0.123 and +0.118 μB per formula unit."]}, "run_times": {"this_property": ["r²SCAN relaxation in a fixed cell, 9 runs (11 atoms, 800 k-points, spin-polarised): from 31 s (1 step) to 75 s (3 steps) on 16 vCPUs, summing to 8.4 min."]}}